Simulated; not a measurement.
{"formula": "Ba3Sr4Ca5", "space_group": "P-1", "property": "magnetic moments under pressure", "method": {"name": "r²SCAN, from cells of slightly less and more volume with the shape and atoms relaxed, at 0 K", "program": "dft", "known_error": "In our tests of r²SCAN on three strongly magnetic metals, the net moment's fall with pressure was within 12% of the measured one in two of them, but three times too small in YFe₂, and in 29 crystals whose d ln m/d ln V was 1 or more, another meta-GGA found no magnetic order in half, and typically differed by a factor of two in the rest."}, "caution": "Some of these results are doubtful; see the notes after them.", "values": {"log_moment_slope_with_log_volume": null, "hydrostatic_bulk_modulus_GPa": null}, "structure": {"cell": {"a": 7.266, "b": 10.262, "c": 10.347, "alpha": 65.11, "beta": 71.28, "gamma": 70.99}, "sites": [["Ba", "1a", 0, 0, 0], ["Ba", "2i", 0.2422, 0.3618, 0.6298], ["Sr", "2i", 0.0452, 0.3088, 0.1448], ["Sr", "2i", 0.1503, 0.8535, 0.4071], ["Ca", "1d", 0.5, 0, 0], ["Ca", "2i", 0.3981, 0.5871, 0.145], ["Ca", "2i", 0.4565, 0.8629, 0.6933]], "relaxed_in": "r²SCAN", "starting_structure": "a calculated one from the Alexandria database"}, "ground_state": {"method": "r²SCAN", "program": "dft", "energy_above_hull_meV_per_atom": 60, "magnetic_order": "ferromagnetic", "kind_of_order_is_decided_in_this_method": false}, "notes_on_the_results": {"notes": ["Under pressure the cell's shape doesn't follow smoothly, so the numbers that follow may be far off, and don't count as results. With 2% less and more volume (steps of 0.02 in ln V), and the shape and atoms relaxed, in the same magnetic order, the pressure changes by +0.23 and −0.21 GPa, which is a bulk modulus of 11.0 GPa. Each 1% of volume changes a by 0.46%, b by 0.19% and c by 0.23%, and the angles too. The integral of the spin density's size, which is 0.45 μB per atom, changes by −3.19% when squeezed and by +2.93% when stretched, so d ln m/d ln V is 1.53. The net moment changes by +0.045 and −0.030 μB per formula unit.", "The remaining notes are on the crystal's structure and ground state.", "The magnetic order is undecided, since no order with opposed spins was tried. DFT often gives a metal weak moments that the real one lacks, so this one's may not be real."]}, "run_times": {"this_property": ["r²SCAN relaxation in a fixed cell, 11 runs (12 atoms, 175 k-points, spin-polarised): from 4.0 min (3 steps) to 17 min (4 steps) on 16 vCPUs, summing to 1.8 h."]}}